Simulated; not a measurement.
{"property": "hyperfine couplings of a paramagnetic defect, as ESR and ENDOR would see them", "host": "bulk hexagonal BN", "formula": "BN", "defect": "C on a site of N next to C on a site of N", "symbol": "C_N–C_N", "charge": -1, "spin_S": "1/2", "method": "Every coupling is calculated by DFT, and not measured, in the plane-wave PAW program VASP 6.6.1 (a patched build), with the tensors as in Szász, Hornos, Marsman and Gali (Phys. Rev. B 88, 075202). Each is under its method's name: the screened hybrid HSE06; DD-PBE0, an unscreened hybrid with a share of 1/ε∞ = 0.262 of exact exchange (with ε∞ from r²SCAN in our DFT code); the meta-GGA r²SCAN; or the GGA PBEsol. With less exact exchange a trapped carrier tends to spread further. The cell has 168 sites, on the measured lattice (Wyckoff, Crystal Structures, volume 1, 1963), with the Γ point alone, a cutoff of 400 eV and the PAW files B, C and N. The starting structure and the spin came from an earlier search over sites, shapes and spins, in r²SCAN and HSE06 in our DFT code. HSE06 relaxed it at that spin, aiming at forces under 0.05 eV/Å. Each method was then made self-consistent at that one structure and spin, from HSE06's orbitals. The contact term includes VASP's perturbative term for the core's polarisation at B, C and N, which VASP finds with a GGA's potential in every method. The calculation is scalar-relativistic, with no spin–orbit coupling, and so has no g shift and no orbital term. It has no vibrations either. Nuclear spins, moments and abundances are from EasySpin's table, after Stone (IAEA INDC(NDS)-0658 and 0650).", "lab_check": "For nuclei other than transition-metal guests' own, the method passed its check against 73 measured couplings of 45 centres: HSE06's median error in a coupling's size was 7%, with 65 within 30%. DD-PBE0's was 7%, r²SCAN's 10% and PBEsol's 19%. HSE06's median error in 16 measured quadrupole couplings' sizes was 8%, and 58 of 71 centres had the point group of their source's model. Signs weren't checked, and many of the measured values were read from abstracts or from others' tables. Another 8 measured centres have no finished calculation.", "known_error": "In tests in HSE06 on a few centres, the largest coupling of the atom with the most spin changed by up to 7% in a cell twice as large (5 centres, in SiC, AlN, Si₃N₄ and HfO₂), by up to 3% with a higher cutoff and finer grids (9 centres), and by under 1% when relaxed further (10). In the first two of those tests, weaker couplings changed by up to 11% and 6%. All of those were at the Γ point. For five more centres in smaller cells of InGaZnO₄, In₂O₃ and ZnO, three of them at a mean-value point, the higher cutoff and finer grids changed none by over 4%. In narrower gaps the spin reaches further, and the errors are larger: for Se⁺ in Si, in PBEsol, 512 sites on a mesh changed the nearest Si's coupling by about 20%, and a weaker one by over a factor of two. Each PAW file was tested on a few small radicals or free ions, against all-electron X2C in PySCF in the same functional, with the coupling's operator by our own code. Each isotope below has VASP's error in a for the worst test with s-like spin, and for the worst with pure p or d spin, whose a comes from polarisation alone, where there was such a test. Those errors are percentages of the all-electron HSE06 value, and a positive one lies on the side away from zero. With p or d spin, much of r²SCAN's and PBEsol's difference from HSE06 in a is this error in the core's treatment, so b and the atoms' spins compare the functionals more fairly. The field gradients weren't tested in that way. Quadrupole couplings of B, Zn, Ga, Ge and In may be somewhat off. Searching 61 defects again, with three times the random moves, found a lower state at 7 of their 183 stable charges (4%).", "definitions": "Couplings are for H = S·A·I, with the state's whole spin S, and include the sign of the isotope's magnetic moment. The isotropic part a is the contact term. The axial part b is half of the dipolar principal value of largest size, so an axial tensor has a + 2b along its axis and a − b across it. At g = 2, 28.0 MHz splits a line by 1 mT. Vzz is the electric field gradient's principal value of largest size, and η is |Vxx − Vyy|/|Vzz|. In the methods other than HSE06, b and Vzz are from the principal values whose axes lie nearest to HSE06's. An atom's spin is the net spin, in electrons, of all the space that is nearer to it than to any other atom, so a vacancy's is shared among its neighbours. The parts by angular momentum are those within its PAW sphere, which misses much of a diffuse orbital and can take in some of a neighbour's. Places are in Å from the defect's middle. They and the axes are in the Cartesian frame of the primitive cell below. A small v is a vacancy.", "structure_in_HSE06": {"in_words": "One C lies on a 3-fold site of N, with 3 B at 1.48 to 1.50 Å. One C lies on a 3-fold site of N, with 3 B at 1.48 to 1.50 Å. Those two atoms are 2.54 Å apart.", "atoms_as_element_x_y_z_spin": ["C -0.64 1.10 0.00 0.33", "C 0.64 -1.10 0.00 0.33", "B -0.66 -0.38 0.00 -0.04", "B 0.63 -2.58 0.00 0.04", "B -1.92 1.84 0.00 0.04", "B 1.92 -0.33 0.00 0.05", "B 0.68 1.83 0.00 0.05"]}, "spin_on_all_atoms_by_element": {"HSE06": {"B": 0.18, "C": 0.66, "N": 0.16}, "DD-PBE0": {"B": 0.17, "C": 0.67, "N": 0.16}, "r²SCAN": {"B": 0.15, "C": 0.67, "N": 0.18}, "PBEsol": {"B": 0.23, "C": 0.57, "N": 0.2}}, "isotopes": {"¹³C": {"I": "1/2", "γ/2π_MHz/T": 10.708, "natural_abundance_percent": 1.07, "tests_on_radicals": {"with s-like spin": {"all_electron_a_in_HSE06_MHz": 288, "VASP's_error_percent": {"HSE06": 1, "r²SCAN": 9, "PBEsol": 5}}, "with pure p spin": {"all_electron_a_in_HSE06_MHz": 83.2, "VASP's_error_percent": {"HSE06": 5, "r²SCAN": 40, "PBEsol": 19}}, "VASP's_error_in_b_in_HSE06_percent": 3}}, "¹¹B": {"I": "3/2", "γ/2π_MHz/T": 13.663, "Q_barn": 0.04059, "natural_abundance_percent": 80.1, "tests_on_radicals": {"with s-like spin": {"all_electron_a_in_HSE06_MHz": 375, "VASP's_error_percent": {"HSE06": 1, "r²SCAN": 2, "PBEsol": 4}}, "with pure p spin": {"all_electron_a_in_HSE06_MHz": -22.0, "VASP's_error_percent": {"HSE06": 99, "r²SCAN": -81, "PBEsol": 5}}, "VASP's_error_in_b_in_HSE06_percent": 2}}, "¹⁴N": {"I": "1", "γ/2π_MHz/T": 3.078, "Q_barn": 0.02044, "natural_abundance_percent": 99.632, "tests_on_radicals": {"with s-like spin": {"all_electron_a_in_HSE06_MHz": 127, "VASP's_error_percent": {"HSE06": 2, "r²SCAN": 13, "PBEsol": 5}}, "with pure p spin": {"all_electron_a_in_HSE06_MHz": 26.2, "VASP's_error_percent": {"HSE06": 6, "r²SCAN": 67, "PBEsol": 22}}, "VASP's_error_in_b_in_HSE06_percent": 3}}}, "about_the_shells": "No symmetry was imposed on the runs. The approximate point group has those of the crystal's operations that keep the nearby atoms within 0.07 Å (0.2 Å in a flexible network, if its bonds match), and the main spins and their couplings within 15%, in HSE06 or on a mesh if one was run. Spins and tensors are averaged over it, since the supercell and its k-point often have less symmetry than the defect. Where they split like nuclei by more than that, the group found is too low. A shell is the nuclei of one element that lie about as far from the defect's middle and whose principal values match within about 5% of the largest, by symmetry or by chance. Its values are their mean, and its place, neighbours and axis are those of one of them. Only the defect's own atoms, those with the most spin and the most strongly coupled are given, and none that lies nearly as close to the defect's image in the next cell. The values are for one frozen structure, whose spin can be gathered on fewer atoms than ESR finds. A real centre that hops or tunnels between like distortions shows their average, and one on another of the host's sites may differ.", "approximate_point_group": "C2v", "shells": [{"nucleus": "¹³C", "count": 2, "role": "the defect's own and the one with the most spin in HSE06", "place_Å": "-0.64 1.10 0.00", "neighbours": "3 B at 1.48 to 1.50 Å", "spin_on_each_atom": {"HSE06": 0.332, "DD-PBE0": 0.334, "r²SCAN": 0.334, "PBEsol": 0.288}, "spin_in_its_sphere_in_HSE06": {"s": 0.007, "p": 0.167}, "isotropic_a_MHz": {"HSE06": 14.3, "DD-PBE0": 14.4, "r²SCAN": 36.9}, "core's_part_of_a_in_HSE06_MHz": -33.6, "axial_b_MHz": {"HSE06": 30.0, "DD-PBE0": 30.2, "r²SCAN": 31.7, "PBEsol": 25.7}, "principal_values_in_HSE06_MHz": [74.3, -16.1, -15.2], "axis_of_b_in_HSE06": "0.00 0.00 1.00"}, {"nucleus": "¹¹B", "count": 1, "place_Å": "-0.66 -0.38 0.00", "from_the_nearest_atom_with_the_most_spin_Å": 1.48, "neighbours": "1 N at 1.47 Å and 2 C at 1.48 Å", "spin_on_each_atom": {"HSE06": -0.038, "DD-PBE0": -0.04, "r²SCAN": -0.037, "PBEsol": -0.01}, "spin_in_its_sphere_in_HSE06": {"s": -0.006, "p": -0.034}, "isotropic_a_MHz": {"HSE06": -22.3, "DD-PBE0": -22.7, "r²SCAN": -23.2, "PBEsol": -16.2}, "core's_part_of_a_in_HSE06_MHz": 5.76, "axial_b_MHz": {"HSE06": -3.62, "DD-PBE0": -3.76, "r²SCAN": -3.49, "PBEsol": -1.87}, "principal_values_in_HSE06_MHz": [-29.6, -20.4, -17.0], "axis_of_b_in_HSE06": "0.00 0.00 1.00", "quadrupole_coupling_eQVzz/h_MHz": {"HSE06": 3.99, "DD-PBE0": 3.99, "r²SCAN": 4.07, "PBEsol": 3.9}, "η_in_HSE06": 0.52}, {"nucleus": "¹¹B", "count": 2, "place_Å": "0.63 -2.58 0.00", "from_the_nearest_atom_with_the_most_spin_Å": 1.48, "neighbours": "2 N at 1.45 to 1.46 Å and 1 C at 1.48 Å", "spin_on_each_atom": {"HSE06": 0.04, "DD-PBE0": 0.04, "r²SCAN": 0.033, "PBEsol": 0.038}, "spin_in_its_sphere_in_HSE06": {"s": -0.001, "p": 0.013}, "isotropic_a_MHz": {"HSE06": -10.6, "DD-PBE0": -10.6, "r²SCAN": -10.6, "PBEsol": -7.98}, "core's_part_of_a_in_HSE06_MHz": -2.03, "axial_b_MHz": {"HSE06": -1.9, "DD-PBE0": -1.91, "r²SCAN": -1.72, "PBEsol": -1.8}, "principal_values_in_HSE06_MHz": [-14.4, -10.4, -7.05], "quadrupole_coupling_eQVzz/h_MHz": {"HSE06": 4.05, "DD-PBE0": 4.07, "r²SCAN": 4.07, "PBEsol": 3.79}, "η_in_HSE06": 0.46}, {"nucleus": "¹¹B", "count": 2, "place_Å": "1.92 -0.33 0.00", "from_the_nearest_atom_with_the_most_spin_Å": 1.5, "neighbours": "2 N at 1.45 to 1.46 Å and 1 C at 1.50 Å", "spin_on_each_atom": {"HSE06": 0.055, "DD-PBE0": 0.054, "r²SCAN": 0.05, "PBEsol": 0.056}, "spin_in_its_sphere_in_HSE06": {"p": 0.024}, "isotropic_a_MHz": {"HSE06": -8.39, "DD-PBE0": -8.36, "r²SCAN": -8.04, "PBEsol": -5.96}, "core's_part_of_a_in_HSE06_MHz": -4.02, "axial_b_MHz": {"HSE06": 3.0, "DD-PBE0": 3.0, "r²SCAN": 2.7, "PBEsol": 3.13}, "principal_values_in_HSE06_MHz": [-12.9, -9.92, -2.38], "axis_of_b_in_HSE06": "0.00 0.00 1.00", "quadrupole_coupling_eQVzz/h_MHz": {"HSE06": 4.14, "DD-PBE0": 4.16, "r²SCAN": 4.16, "PBEsol": 3.88}, "η_in_HSE06": 0.42}, {"nucleus": "¹⁴N", "count": 2, "place_Å": "-0.64 -3.29 0.00", "from_the_nearest_atom_with_the_most_spin_Å": 2.53, "neighbours": "3 B at 1.43 to 1.46 Å", "spin_on_each_atom": {"HSE06": 0.021, "DD-PBE0": 0.021, "r²SCAN": 0.022, "PBEsol": 0.023}, "spin_in_its_sphere_in_HSE06": {"p": 0.015}, "isotropic_a_MHz": {"HSE06": 0.73, "DD-PBE0": 0.73, "r²SCAN": 1.49, "PBEsol": 0.2}, "core's_part_of_a_in_HSE06_MHz": -1.17, "axial_b_MHz": {"HSE06": 1.13, "DD-PBE0": 1.12, "r²SCAN": 1.19, "PBEsol": 1.19}, "principal_values_in_HSE06_MHz": [2.99, -0.57, -0.22], "axis_of_b_in_HSE06": "0.00 0.00 1.00", "quadrupole_coupling_eQVzz/h_MHz": {"HSE06": -0.42, "DD-PBE0": -0.42, "r²SCAN": -0.47, "PBEsol": -0.55}, "η_in_HSE06": 0.29}, {"nucleus": "¹¹B", "count": 2, "place_Å": "-1.89 -2.54 0.00", "from_the_nearest_atom_with_the_most_spin_Å": 2.91, "neighbours": "3 N at 1.43 to 1.46 Å", "spin_on_each_atom": {"HSE06": -0.002, "DD-PBE0": -0.002, "r²SCAN": -0.002, "PBEsol": 0.0}, "spin_in_its_sphere_in_HSE06": {"p": -0.002}, "isotropic_a_MHz": {"HSE06": -1.47, "DD-PBE0": -1.49, "r²SCAN": -1.9, "PBEsol": -1.1}, "core's_part_of_a_in_HSE06_MHz": 0.27, "axial_b_MHz": {"HSE06": 0.41, "DD-PBE0": 0.41, "r²SCAN": 0.4, "PBEsol": 0.28}, "principal_values_in_HSE06_MHz": [-2.22, -1.52, -0.66], "quadrupole_coupling_eQVzz/h_MHz": {"HSE06": 3.68, "DD-PBE0": 3.7, "r²SCAN": 3.72, "PBEsol": 3.43}, "η_in_HSE06": 0.17}, {"nucleus": "¹⁴N", "count": 2, "place_Å": "3.17 -1.08 0.00", "from_the_nearest_atom_with_the_most_spin_Å": 2.54, "neighbours": "3 B at 1.43 to 1.46 Å", "spin_on_each_atom": {"HSE06": 0.016, "DD-PBE0": 0.016, "r²SCAN": 0.018, "PBEsol": 0.019}, "spin_in_its_sphere_in_HSE06": {"p": 0.011}, "isotropic_a_MHz": {"HSE06": 0.2, "DD-PBE0": 0.2, "r²SCAN": 0.99, "PBEsol": -0.21}, "core's_part_of_a_in_HSE06_MHz": -0.83, "axial_b_MHz": {"HSE06": 0.84, "DD-PBE0": 0.83, "r²SCAN": 0.93, "PBEsol": 0.94}, "principal_values_in_HSE06_MHz": [1.88, -0.83, -0.44], "axis_of_b_in_HSE06": "0.00 0.00 1.00", "quadrupole_coupling_eQVzz/h_MHz": {"HSE06": -0.5, "DD-PBE0": -0.5, "r²SCAN": -0.55, "PBEsol": -0.62}, "η_in_HSE06": 0.12}, {"nucleus": "¹⁴N", "count": 1, "place_Å": "1.95 1.12 0.00", "from_the_nearest_atom_with_the_most_spin_Å": 2.58, "neighbours": "3 B at 1.41 to 1.45 Å", "spin_on_each_atom": {"HSE06": -0.004, "DD-PBE0": -0.004, "r²SCAN": -0.004, "PBEsol": -0.003}, "spin_in_its_sphere_in_HSE06": {"p": -0.004}, "isotropic_a_MHz": {"HSE06": -1.14, "DD-PBE0": -1.15, "r²SCAN": -0.83, "PBEsol": -1.18}, "core's_part_of_a_in_HSE06_MHz": 0.34, "axial_b_MHz": {"HSE06": -0.29, "DD-PBE0": -0.3, "r²SCAN": -0.27, "PBEsol": -0.23}, "principal_values_in_HSE06_MHz": [-1.73, -0.97, -0.71], "axis_of_b_in_HSE06": "0.00 0.00 1.00", "quadrupole_coupling_eQVzz/h_MHz": {"HSE06": 0.29, "DD-PBE0": 0.28, "r²SCAN": 0.37, "PBEsol": 0.53}, "η_in_HSE06": 0.49}], "agreement_between_methods": {"about": "Each is against HSE06. The overlap is 1 − Σ|s − s′|/Σ(|s| + |s′|) over all atoms, and is 1 where their spins are the same. The counts and the mean are over the shells above that have a principal value of 5 MHz or more in HSE06, and the mean is of the changes' sizes, in the principal value whose axis lies nearest to that of HSE06's largest. DD-PBE0 has nearly HSE06's share of exact exchange in this host, so their agreement is little test.", "DD-PBE0": {"overlap_of_the_atoms'_spins": 1.0, "shells_with_the_same_sign_of_a": "4 of 4", "same_strongest_shell": true, "mean_change_in_the_largest_principal_value_percent": 1}, "r²SCAN": {"overlap_of_the_atoms'_spins": 0.98, "shells_with_the_same_sign_of_a": "4 of 4", "same_strongest_shell": true, "mean_change_in_the_largest_principal_value_percent": 11}, "PBEsol": {"overlap_of_the_atoms'_spins": 0.92, "shells_with_the_same_sign_of_a": "4 of 4", "same_strongest_shell": true, "mean_change_in_the_largest_principal_value_percent": 23}}, "host_crystal": {"space_group": "P6_3/mmc", "primitive_cell_Å": ["2.5040 0.0000 0.0000", "-1.2520 2.1685 0.0000", "0.0000 0.0000 6.6610"], "supercell_matrix": [[-2, 3, -1], [-2, 3, 1], [5, 3, -1]], "nearest_image_Å": 12.8}, "run_times": ["a rough start in PBEsol or PBEsol+U, an HSE06 relaxation, and the couplings in HSE06 and then in the three other methods, in VASP (168 atoms): 2,120 s on 16 vCPUs (AMD EPYC)."]}